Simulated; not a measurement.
{"reaction": "CrCp2 + HF → CrCpF + CpH", "what": "Exchange of Cp in bis(cyclopentadienyl)chromium with HF, in the gas", "ligands": {"Cp": "cyclopentadienyl"}, "about": "Each species is calculated as one uncharged molecule in vacuum, in its lowest form found, whatever its form in a real solid, liquid or vapour. Molecules are chosen to fill series, and some have never been made.", "series": ["Exchange of Cp in MCp2 with HF, in the gas", "Exchange of Cp in CrCp2 with a co-reactant, in the gas"], "method": {"program": "The DFT code, in Gaussian basis sets, with all electrons and scalar relativity (X2C).", "structures": "Shapes, conformers and spins were searched with the learned potential OrbMol-v2. The lowest few of each spin were then relaxed in PBE0-D3(BJ), which also gave the harmonic vibrations. That used x2c-TZVPPall on C and H, and the energies' basis on other atoms.", "energies": "Single points on those structures, each with a search for lower electronic states, in x2c-TZVPPall (quadruple zeta from K on) with added diffuse functions, and with no counterpoise correction. Open shells are unrestricted, and so is a singlet where that lowers it. Each species has the spin that is lowest in ωB97M-V, which is the main method. ωB97M(2) is a double hybrid. Its second-order term can fail badly for a partly filled d shell, above all in the first row.", "CCSD(T)": "On restricted Hartree–Fock orbitals, in x2c-TZVPPall, plus MP2's change on going to x2c-QZVPPall with added diffuse functions. Hf to Hg instead have cc-pwCVTZ-PP and cc-pwCVQZ-PP, with core potentials. The valence is correlated, with any shells just under it, and the rest is frozen. It isn't extrapolated to a complete basis. Where CCSD(T)'s reference wasn't Hartree–Fock's lowest determinant, both runs of MP2 kept that reference, by maximum overlap. ", "thermal_terms": "An ideal gas at 1 bar, of rigid rotors with PBE0-D3(BJ)'s unscaled harmonic vibrations. The entropy of modes under about 100 cm⁻¹ is damped by Grimme's formula. Only one conformer counts, so entropies and free energies of floppy molecules are rough. All the methods share these terms, and the spin–orbit shift.", "charges_and_bond_orders": "Intrinsic charges and spin populations come from the DFT code's own form of intrinsic atomic orbitals, and bond orders are Wiberg–Mayer indices in similar orbitals.", "spin_orbit_coupling": "Only degenerate radicals' first-order lowering is counted, from their PBE0 orbitals, or for a free atom from the DFT code's built-in PBE atom."}, "check_against_measurements": "This reaction counts as unchecked, as the check had too few cases like it. On 30 measured exchange enthalpies (nearly all the mean, per ligand, of replacing all of a centre's halides, methyls or hydrides with HF or water), ωB97M-V is off by a mean of 5 kJ/mol (11%), and passes the marks that were set beforehand.", "check_of_the_search": "Of 139 random reactions that were searched again, with 2.5 times the effort and other random starts, 0 of 263 species and 2 of 32 saddles came out over 4 kJ/mol lower. The largest fall in a barrier was 41 kJ/mol (13%). The reaction enthalpies moved by a mean of 0.1 kJ/mol (0.04%). That leaves out 1 whose repeat hadn't ended.", "doubts": ["Some of these results are doubtful; see the notes after them."], "products_less_reactants": {"enthalpy_at_298_K_kJ_per_mol": {"ωB97M-V": 48.3, "PBE0-D3(BJ)": 47.5, "r²SCAN-D4": 73.7, "ωB97M(2)": 114.6, "CCSD(T)": 87.3}, "agreement": "The 5 values agree on its sign. They span 67 kJ/mol, or 139% of ωB97M-V's.", "its_parts_kJ_per_mol": {"ωB97M-V electronic energy": 48.4, "spin–orbit shift": 1.8, "PBE0-D3(BJ) zero-point energy": 0.7, "heating to 298 K": -2.6}, "PBE0-D3(BJ)_entropy_at_298_K_J_per_mol_K": 68, "ωB97M-V_Gibbs_energy_at_1_bar_kJ_per_mol": {"298 K": 28, "500 K": 15, "700 K": 2}, "D3(BJ)_dispersion's_part_of_PBE0's_value_kJ_per_mol": 10.4}, "barrier": {"path": "One step, in the reactant's spin, in which one molecule of the co-reactant binds to the centre, and passes a hydrogen to the leaving ligand's donor atom. No other mechanism was searched, and one may be faster. No saddle in the product's spin was searched, nor the crossing to it, so the real rate may be higher or lower by powers of ten. Any complex of the two reactants isn't calculated here. Where a Lewis acid meets a base such as NH3 or H2O, the barrier from their complex can be higher by 100 kJ/mol or more.", "search": "It's the lowest found in 24 tries with the learned potential OrbMol-v2, refined in PBE0-D3(BJ). It was followed downhill to both sides in PBE0-D3(BJ) too.", "check_against_measurements": "This kind of step is unchecked, as the check had no such case. A check on 9 measured activation energies (of β-hydride elimination from alkyls of B, Al and Ga, and of the decay of SiH4, Si2H6 and GeH4) missed its marks, as only 5 gave a saddle in PBE0. With ωB97M-V added for such saddles, 9 of the same cases give one, and ωB97M-V is off by a mean of 10 kJ/mol (6.3%), and most on Si2H6, whose saddle lies under its products. Its changes between like molecules are 83% off, and too few are clear for a verdict.", "notes": ["The saddle is a triplet, and leads to products of that spin or to their complex. Reaching the quintet product needs a change of spin, and a saddle in that spin may lie lower."], "from_the_separate_reactants_to_the_saddle_without_tunnelling": {"enthalpy_at_298_K_kJ_per_mol": {"ωB97M-V": 100.2, "PBE0-D3(BJ)": 92.6, "r²SCAN-D4": 73.2, "ωB97M(2)": 121.1, "CCSD(T)": 118.2}, "agreement": "The 5 values agree on its sign. They span 48 kJ/mol, or 48% of ωB97M-V's.", "its_parts_kJ_per_mol": {"ωB97M-V electronic energy": 109.0, "spin–orbit shift": 1.8, "PBE0-D3(BJ) zero-point energy": -4.4, "heating to 298 K": -6.2}, "PBE0-D3(BJ)_entropy_at_298_K_J_per_mol_K": -134, "ωB97M-V_Gibbs_energy_at_1_bar_kJ_per_mol": {"298 K": 140, "500 K": 167, "700 K": 195}, "D3(BJ)_dispersion's_part_of_PBE0's_value_kJ_per_mol": -6.6}, "saddle_in_PBE0-D3(BJ)": {"imaginary_wavenumber_cm⁻¹": 1034, "breaking": [{"bond": "F–H", "length_Å": 1.154, "order": 0.37}, {"bond": "Cr–C", "length_Å": 2.834, "order": 0.05}], "forming": [{"bond": "C–H", "length_Å": 1.397, "order": 0.37}, {"bond": "Cr–F", "length_Å": 1.996, "order": 0.29}], "moving_hydrogen's_intrinsic_charge_e": 0.36, "centre's_intrinsic_charge_e": 1.08, "atoms_Å": "Cr 0.000 0.000 0.000; C 1.040 1.416 -2.224; C -0.035 2.240 -1.806; C -1.147 1.451 -1.510; C -0.853 0.098 -1.898; C 0.520 0.048 -2.234; H 1.889 1.753 -2.805; H 0.033 3.307 -1.639; H -2.104 1.821 -1.172; H -1.578 -0.690 -2.032; H 1.025 -0.796 -2.679; C -0.858 -1.998 0.414; C -1.669 -1.040 1.041; C -0.870 -0.310 1.958; C 0.445 -0.838 1.903; C 0.461 -1.875 0.927; H -1.168 -2.671 -0.370; H -2.707 -0.848 0.816; H -1.204 0.504 2.583; H 1.295 -0.485 2.465; H 1.312 -2.471 0.641; F 1.617 1.157 0.181; H 1.564 1.467 -0.930"}}, "rates": {"method": "Transition-state theory for this one path, with no tunnelling or recrossing, for a free precursor molecule in 100 Pa of the co-reactant. It's capped where the step or its reverse would outrun the collisions of hard spheres 5 Å across. Where the two bind by over about 90 kJ/mol, most of the precursor can be held as their complex, and reacts more slowly than this. No saddle in the product's spin was searched, nor the crossing to it, so the real rate may be higher or lower by powers of ten. It's the forward rate alone, in the high-pressure limit, so a small molecule at a reactor's pressure can be far slower, and a surface far faster. The rates aren't checked against measurements, and an error of 10 kJ/mol changes one 8-fold at 300 °C. The methods share their entropies, whose error can be tenfold too, and isn't in the spread.", "200 °C": {"log10_of_the_rate_per_s": {"ωB97M-V": -8.1, "PBE0-D3(BJ)": -7.3, "r²SCAN-D4": -5.1, "ωB97M(2)": -10.4, "CCSD(T)": -10.1}, "spread_across_methods_in_powers_of_ten": 5.3, "in_ωB97M-V": {"set_by": "the saddle", "ΔH_kJ_per_mol": 99, "log10_of_the_prefactor_of_exp(−ΔH/RT)_per_s": 2.9}}, "300 °C": {"log10_of_the_rate_per_s": {"ωB97M-V": -6.1, "PBE0-D3(BJ)": -5.4, "r²SCAN-D4": -3.6, "ωB97M(2)": -8.0, "CCSD(T)": -7.7}, "spread_across_methods_in_powers_of_ten": 4.4, "in_ωB97M-V": {"set_by": "the saddle", "ΔH_kJ_per_mol": 99, "log10_of_the_prefactor_of_exp(−ΔH/RT)_per_s": 3.0}}, "400 °C": {"log10_of_the_rate_per_s": {"ωB97M-V": -4.7, "PBE0-D3(BJ)": -4.1, "r²SCAN-D4": -2.6, "ωB97M(2)": -6.3, "CCSD(T)": -6.1}, "spread_across_methods_in_powers_of_ten": 3.7, "in_ωB97M-V": {"set_by": "the saddle", "ΔH_kJ_per_mol": 100, "log10_of_the_prefactor_of_exp(−ΔH/RT)_per_s": 3.1}}}, "species": [{"species": "CrCp2", "name": "bis(cyclopentadienyl)chromium", "formula": "C10H10Cr", "spin": "triplet", "⟨S²⟩_in_ωB97M-V": 2.026, "spins_tried": ["singlet", "triplet", "quintet"], "electronic_energies_of_other_low_spins_over_this_one_kJ_per_mol": {"quintet": {"ωB97M-V": 19.6, "PBE0-D3(BJ)": 23.2, "r²SCAN-D4": 50.8, "ωB97M(2)": 78.4}, "broken-symmetry singlet (a mixture of spins, with ⟨S²⟩ = 0.86 in ωB97M-V)": {"ωB97M-V": 37.2, "PBE0-D3(BJ)": 45.2, "r²SCAN-D4": 51.6, "ωB97M(2)": 39.7}}, "starts_relaxed": {"by the learned potential": 102, "by DFT, until clearly higher": 3}, "in_PBE0-D3(BJ)": {"bonds_to_the_centre": [{"ligand": "Cp", "count": 2, "binds": "by 5 of its 5 possible donor atoms", "distances_Å": {"Cr–C": [2.105, 2.115, 2.164, 2.181, 2.212]}, "sum_of_those_bonds'_orders": 1.5, "ligand's_intrinsic_charge_e": -0.49}], "angles_degrees": {"Cp–Cr–Cp": [178]}, "centre's_charge_e": {"intrinsic": 0.97, "Bader": 1.15}, "centre's_intrinsic_spin_population": 2.13, "dipole_moment_D": 0.4, "highest_filled_level_eV": -4.34, "orbital_gap_eV": 3.59, "zero_point_energy_kJ_per_mol": 440.7, "entropy_at_298_K_J_per_mol_K": 397, "strongest_harmonic_infrared_bands_[cm⁻¹,km/mol]": [[219, 34], [776, 40], [817, 88], [1009, 42], [1025, 35]], "atoms_Å": "Cr 0.000 0.000 0.000; C 1.259 0.995 -1.477; C 0.480 1.925 -0.733; C -0.898 1.631 -0.980; C -0.947 0.522 -1.874; C 0.380 0.141 -2.175; H 2.336 0.932 -1.483; H 0.863 2.724 -0.118; H -1.746 2.175 -0.594; H -1.840 0.044 -2.246; H 0.671 -0.699 -2.786; C 0.240 -2.010 0.893; C -1.080 -1.539 1.073; C -1.019 -0.322 1.813; C 0.360 -0.050 2.083; C 1.127 -1.101 1.508; H 0.526 -2.884 0.328; H -1.975 -2.012 0.700; H -1.862 0.264 2.144; H 0.748 0.783 2.646; H 2.203 -1.176 1.512"}}, {"species": "HF", "name": "hydrogen fluoride", "formula": "HF", "smiles": "F", "spin": "singlet"}, {"species": "CrCpF", "name": "(cyclopentadienyl)fluorochromium", "formula": "C5H5CrF", "spin": "quintet", "⟨S²⟩_in_ωB97M-V": 6.023, "spins_tried": ["singlet", "triplet", "quintet"], "electronic_energies_of_other_low_spins_over_this_one_kJ_per_mol": {"triplet": {"ωB97M-V": 67.5, "PBE0-D3(BJ)": 72.3, "r²SCAN-D4": 52.0, "ωB97M(2)": 40.7}}, "starts_relaxed": {"by the learned potential": 38, "by DFT, until clearly higher": 3}, "in_PBE0-D3(BJ)": {"bonds_to_the_centre": [{"ligand": "Cp", "count": 1, "binds": "by 5 of its 5 possible donor atoms", "distances_Å": {"Cr–C": [2.268, 2.27, 2.3, 2.326, 2.327]}, "sum_of_those_bonds'_orders": 0.96, "ligand's_intrinsic_charge_e": -0.56}, {"ligand": "F", "count": 1, "distances_Å": {"Cr–F": 1.808}, "bond_order": 0.59, "relaxed_force_constant_N_per_m": 333, "ligand's_intrinsic_charge_e": -0.66}], "angles_degrees": {"Cp–Cr–F": [159]}, "centre's_charge_e": {"intrinsic": 1.22, "Bader": 1.29}, "centre's_intrinsic_spin_population": 3.96, "dipole_moment_D": 2.91, "highest_filled_level_eV": -5.43, "orbital_gap_eV": 3.42, "zero_point_energy_kJ_per_mol": 222.4, "entropy_at_298_K_J_per_mol_K": 365, "strongest_harmonic_infrared_bands_[cm⁻¹,km/mol]": [[626, 19], [645, 136], [805, 152], [1023, 22], [1043, 20]], "atoms_Å": "Cr 0.000 0.000 0.000; C 2.040 0.904 0.417; C 2.000 -0.406 0.988; C 1.903 -1.337 -0.061; C 1.818 -0.606 -1.272; C 1.964 0.773 -0.980; H 2.131 1.827 0.969; H 2.057 -0.634 2.042; H 1.850 -2.410 0.040; H 1.721 -1.034 -2.259; H 1.966 1.578 -1.698; F -1.607 0.361 0.743"}}, {"species": "CpH", "name": "cyclopentadiene", "formula": "C5H6", "smiles": "C1=CCC=C1", "spin": "singlet"}], "notes_on_the_results": {"doubts": ["ωB97M-V's reaction energy is 39 kJ/mol below CCSD(T)'s 87 (both electronic), so the main value is unsure.", "The reaction energy by ωB97M(2) lies 41 kJ/mol outside the range of ωB97M-V, PBE0-D3(BJ) and r²SCAN-D4. Either side may be wrong, as where one determinant describes a species badly.", "In ωB97M-V the quintet of CrCp2 is only 20 kJ/mol higher, which is too little to be sure of its spin.", "The DFT code warned of CrCp2 in CCSD(T) (reference not lowest), so that method's value is less sure."]}, "run_times": ["search over shapes, conformers and spins, with the learned potential OrbMol-v2, 4 runs (2 to 21 atoms): 10 to 262 s each on 4 vCPUs (AMD EPYC, Intel Xeon).", "PBE0-D3(BJ) relaxations and vibrations, in the DFT code (21 atoms): 2,406 s on 8 vCPUs (AMD EPYC).", "single points in four functionals, with PBE0's charges and bond orders, in the DFT code, 5 runs (21 to 23 atoms): 526 to 1,178 s each on 8 vCPUs (AMD EPYC).", "PBE0-D3(BJ) relaxation along soft imaginary modes, and vibrations, in the DFT code (21 atoms): 1,946 s on 8 vCPUs (AMD EPYC).", "PBE0-D3(BJ) relaxations and vibrations, in the DFT code, 3 runs (2 to 12 atoms): 4 to 1,035 s each on 4 vCPUs (AMD EPYC).", "single points in four functionals, with PBE0's charges and bond orders, in the DFT code, 4 runs (2 to 12 atoms): 9 to 623 s each on 4 vCPUs (AMD EPYC).", "CCSD(T) in a triple-zeta basis, and MP2 in a quadruple-zeta one, in the DFT code, 2 runs (21 atoms): 289 to 327 s each on one H100.", "CCSD(T) in a triple-zeta basis, and MP2 in a quadruple-zeta one, in the DFT code (2 atoms): 3 s on 4 vCPUs (AMD EPYC).", "CCSD(T) in a triple-zeta basis, and MP2 in a quadruple-zeta one, in the DFT code (12 atoms): 1,047 s on 16 vCPUs (AMD EPYC).", "CCSD(T) in a triple-zeta basis, and MP2 in a quadruple-zeta one, in the DFT code (11 atoms): 24 s on 8 vCPUs (AMD EPYC).", "search for the saddle point, with the learned potential OrbMol-v2 (23 atoms): 672 s on 4 vCPUs (AMD EPYC).", "PBE0-D3(BJ) saddle search and vibrations, in the DFT code (23 atoms): 2,873 s on 8 vCPUs (AMD EPYC).", "CCSD(T) in a triple-zeta basis, and MP2 in a quadruple-zeta one, in the DFT code (23 atoms): 302 s on one H200."]}